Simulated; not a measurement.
{"series": "La in place of the oxide's cation in the middle of the oxide, for monoclinic ZrO₂ between electrodes, by the electrode", "what_changes": "the electrode", "about": "These values are gathered from the members' own records, and the series may have further members that aren't given here. A pair of members is compared in the methods that have both. The methods disagree on it if two put it in opposite orders, each by more than any stated margin, and it's otherwise too close to tell if one is within that margin. Signs are counted likewise. A percentage is null where the mean size is within the margin. Agreement between methods doesn't show that they're right.", "quantities": [{"quantity": "the formation energy at the electrode's Fermi level, with atoms from their elements, in eV", "methods_and_checks": ["Plane-wave PAW DFT, with waves that fade out about a cutoff of 510 eV and end at 561, a shifted 2×2×1 k-mesh and 0.2 eV of Gaussian smearing, extrapolated to none. The meta-GGA r²SCAN relaxed all the atoms, and so did the screened hybrid HSE06 for a defect that was put over 3.5 Å into the oxide. The other values, with the meta-GGA LAK's and the GGA PBEsol's, are single points on r²SCAN's structures. Each functional's last run had a search for lower electronic states, and a free spin unless a note says otherwise. A hybrid gives the oxide the widest gap of these, and is the least suited to the metal. Against 10 measured barriers for electrons, in stacks with stoichiometric interfaces, HSE06 was 1.34 eV off on average (42% of their size), mostly too low. That failed our check, as it did no better between like cases than predicting no change. Against 8 measured barriers for electrons, in stacks with oxidised interfaces, HSE06 was 0.80 eV off on average (25% of their size), mostly too low. That failed our check, as it did no better between like cases than predicting no change. A defect's shift of the barrier had the measured sign in 9 of 9 cases in HSE06, as a median over sites, though 7 of those medians were under 0.1 eV. No formation energy or size of a shift was checked. The members also differ in their sites' own bonding. Each stack has its own density, of 6 to 11 × 10¹³ defects per cm², and no energy is corrected to a lone defect."], "members": [{"member": "TiN(001) with 5.5 more O per nm², on the oxide's (010) face, 10.8 Å from the electrode's outer plane at interface 1, in the monoclinic ZrO₂, where Zr202 had seven O", "note": "Its charge state is −1 in HSE06, LAK and r²SCAN.", "HSE06": 1.36, "LAK": 1.85, "r²SCAN": 1.58}, {"member": "TiN(001), on the oxide's (010) face, 10.7 Å from the electrode's outer plane at interface 2, in the monoclinic ZrO₂, where Zr207 had seven O", "note": "Its charge state is −1 in HSE06, LAK and r²SCAN. In r²SCAN the bonding also changed over 5 Å from the defect (O262–Zr278 and Zr250–O262), which is particular to this model, and the bands' shifts include that dipole. The electrode has drawn O outwards, so that the oxide's outer layers are rebuilt and have O vacancies of their own. This stack's scavenging energies on an inner site of N are for the electrode's middle plane. ", "HSE06": 0.24, "LAK": 0.48, "r²SCAN": 0.33}], "agreement": {"margin": 0.05, "all methods": {"on_each_member's_sign": {"agree": 2, "disagree": 0}, "on_each_pair's_order": {"agree": 1, "disagree": 0}}, "LAK against HSE06": {"on_each_member's_sign": {"agree": 2, "disagree": 0}, "on_each_pair's_order": {"agree": 1, "disagree": 0}, "mean_difference": 0.365, "mean_absolute_difference_as_percent_of_the_mean_size": 45.6, "mean_absolute_difference_in_changes_between_members_as_percent_of_their_mean_size": 22.3}, "r²SCAN against HSE06": {"on_each_member's_sign": {"agree": 2, "disagree": 0}, "on_each_pair's_order": {"agree": 1, "disagree": 0}, "mean_difference": 0.155, "mean_absolute_difference_as_percent_of_the_mean_size": 19.4, "mean_absolute_difference_in_changes_between_members_as_percent_of_their_mean_size": 11.6}}}]}